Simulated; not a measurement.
{"formula": "Li4Co3Ti3Sn2O16", "space_group": "Cm", "property": "magnetic ground state among collinear orders", "method": {"name": "r²SCAN+U (U = 2.3 eV on Co and 1.4 eV on Ti)", "program": "dft", "known_error": "On oxides and halides with a U in our tests, it told rightly whether a magnet has a net moment or is an antiferromagnet in 158 of 184, missed measured ordered moments by 0.3 μB on average, and gave an order to 10 of 11 that really have none. Its competing phases and elements may have used any of our builds. Put on one zero, their energies agreed within 0.13 meV per atom in nine of ten, but about one magnetic run in fifty ended in another state."}, "notes": ["The moments are spins alone, and a site's is that within a sphere whose radius is about 0.4 of its atom's shortest bond.", "A label such as Co1 counts that element's sites, in the structure's order.", "The values with spin–orbit coupling rest on a further run, with no atom moved and the spins started along c. All the others leave it out.", "In our tests on oxides, the gap in r²SCAN with a U missed measured ones by 0.5 eV on average, and was about as often too wide as too narrow."], "caution": "Some of these results are doubtful; see the notes after them.", "structure": {"cell": {"a": 10.029, "b": 5.879, "c": 9.637, "beta": 90.13}, "sites": [["Li", "2a", 0, 0, 0], ["Li", "2a", 0.0025, 0, 0.4985], ["Li", "2a", 0.3257, 0, 0.0998], ["Li", "2a", 0.6628, 0, 0.5892], ["Co", "2a", 0.1643, 0, 0.7789], ["Co", "4b", 0.0815, 0.2545, 0.2785], ["Ti", "2a", 0.8275, 0, 0.2768], ["Ti", "4b", 0.4059, 0.2468, 0.7764], ["Sn", "2a", 0.3282, 0, 0.4964], ["Sn", "2a", 0.6516, 0, 0.0064], ["O", "2a", 0.1552, 0, 0.3864], ["O", "2a", 0.3298, 0, 0.8859], ["O", "2a", 0.4799, 0, 0.6581], ["O", "2a", 0.5106, 0, 0.1666], ["O", "2a", 0.6617, 0, 0.3819], ["O", "2a", 0.826, 0, 0.89], ["O", "2a", 0.9939, 0, 0.6852], ["O", "2a", 0.9994, 0, 0.185], ["O", "4b", 0.0646, 0.2486, 0.8967], ["O", "4b", 0.2362, 0.2763, 0.1565], ["O", "4b", 0.261, 0.2326, 0.6447], ["O", "4b", 0.418, 0.261, 0.3901]], "relaxed_in": "r²SCAN+U (U = 2.3 eV on Co and 1.4 eV on Ti)", "starting_structure": "a calculated one from the Alexandria database"}, "values": {"magnetic_order": "ferromagnetic", "kind_of_order_is_decided_in_this_method": true, "net_moment_μB_per_formula_unit": 1.0, "magnetisation_T": 0.041, "site_moments_μB": {"Co1": 0.88, "O2": -0.03}, "with_spin_orbit": {"sizes_of_spin_moments_μB": {"Co": {"from": 0.02, "to": 0.88}}, "net_spin_moment_μB_per_formula_unit": 1.01}, "without_it_on_the_same_k_points": {"sizes_of_spin_moments_μB": {"Co": {"from": 0.0, "to": 0.88}}, "net_spin_moment_μB_per_formula_unit": 1.0}, "list_of_orders": [{"order": "parallel spins", "energy_meV_per_magnetic_atom": 0}, {"order": "spins opposed in none of the Co1–Co1 pairs at 5.81 Å and all at 9.64 Å", "energy_meV_per_magnetic_atom": 0.4}, {"order": "spins opposed in half of the Co1–Co1 pairs at 5.81 Å and all at 9.64 Å", "energy_meV_per_magnetic_atom": 0.5}, {"order": "spins opposed in half of the Co1–Co1 pairs at 5.81 Å and none at 9.64 Å", "energy_meV_per_magnetic_atom": 0.5}, {"order": "spins opposed in all of the Co1–Co1 pairs at 5.81 Å and all at 9.64 Å", "energy_meV_per_magnetic_atom": 1.3}]}, "ground_state": {"method": "r²SCAN+U", "program": "dft", "energy_above_hull_meV_per_atom": 61}, "notes_on_the_results": {"notes": ["By their coarse meshes of k-points, the list's energies can be several meV off.", "The crystal's relaxation began in space group P1 with 28 atoms in the primitive cell, and ended within 0.03 Å of the higher symmetry of space group Cm.", "This is the lowest state found from 13 collinear starts. The list's distances and energies, per magnetic atom, are from rougher runs with fewer k-points, on the structure relaxed from parallel spins. With the two compared states relaxed and with the full k-points, the best other state of short period lies 1.8 meV per magnetic atom higher. An order that turns over less often, as with two layers up and two down, or unevenly, as with one spin in four, lies closer to parallel spins, at +1.6 meV per magnetic atom with the full k-points, but isn't counted as the best other state. The list leaves out further states, from +1.3 up. The atoms that count as magnetic here are 1/3 of the Co.", "The electrons with a U may settle in several states, and this is the lowest that a search found in this cell. A run that starts from free atoms' orbitals, with high parallel spins, ends instead in another insulating state with moments of 3.0 μB. That lies 30 meV per atom above the lowest state that a search of the orbitals finds, with both on a starting guess that a learned potential had relaxed and DFT hadn't."]}}